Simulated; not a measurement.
{"series": "Crystals in Pm-3m with 1 B, 3 Sc and 1 X in the primitive cell: Hall coefficients", "what_changes": "the element X, and at times its site or the structure's type", "about": "These values are gathered from the members' own records, and the series may have further members that aren't given here. A pair of members is compared in the methods that have both. The methods disagree on it if two put it in opposite orders, each by more than any stated margin, and it's otherwise too close to tell if one is within that margin. Signs are counted likewise. A percentage is null where the mean size is within the margin. Agreement between methods doesn't show that they're right.", "quantities": [{"quantity": "the mean weak-field Hall coefficient at 295 K, for equal mean free paths, in 1e-10 m³/C", "methods_and_checks": ["Plane-wave PAW DFT, on perfect crystals at zero pressure, some of which may really be disordered, or stable only at another pressure or temperature. The main method is r²SCAN. Every method takes the main one's 0 K lattice. The transport is semiclassical, and the scattering isn't calculated: all states are assumed to have equal paths. The mean is a third of the Hall tensor's trace, and is negative for electrons. Our Hall coefficients missed their lab check, which was fixed beforehand for equal paths. In 15 nonmagnetic compounds at room temperature, two of them silicides and none an aluminide, the main method's differed from the measured ones by a median 59%, with one sign wrong, and 5 of 14 elements' signs were wrong too. For equal times the compounds' differed by 57%, with no sign wrong. With the phonons' own scattering they differed by 39%, with no sign wrong, in the 14 that gave a value. Most of the measurements are of films or were read off figures, and three doubtful ones were left out. Other studies of three of our worst misses, which we looked for only afterwards, differ from those used by up to tenfold and lie nearer to ours, so these figures may overstate our errors up to twofold."], "members": [{"member": "Sc3SnB (Pm-3m)", "note": "The mean Hall coefficient's sign depends on the scattering: r²SCAN's for equal paths is the opposite of that for equal times and the phonons' own scattering in r²SCAN, and so may be wrong. In r²SCAN its bands' parts of the mean Hall coefficient for equal paths nearly cancel, so unequal scattering could change even its sign.", "r²SCAN": 4.98, "PBEsol": 3.34, "LAK": 0.012, "HSE06": 0.95, "r²SCAN with spin–orbit coupling": 4.89}, {"member": "Sc3TlB (Pm-3m)", "note": "In HSE06 the program warned of a possible lower state, with a gap or unpaired spins, though true metals can get that warning too. None was searched for.", "r²SCAN": 5.79, "PBEsol": 5.05, "LAK": 5.49, "HSE06": 5.9, "r²SCAN with spin–orbit coupling": 5.49}, {"member": "Sc3PbB (Pm-3m)", "note": "The mean Hall coefficient's sign depends on the scattering: r²SCAN's for equal paths is the opposite of that for equal times, and so may be wrong. In r²SCAN its bands' parts of the mean Hall coefficient for equal paths nearly cancel, so unequal scattering could change even its sign.", "r²SCAN": 5.97, "PBEsol": 3.85, "LAK": 0.109, "HSE06": -0.966, "r²SCAN with spin–orbit coupling": 6.52}], "agreement": {"margin": 0.05, "all methods": {"on_each_member's_sign": {"agree": 1, "disagree": 1, "too_close_to_tell": 1}, "on_each_pair's_order": {"agree": 1, "disagree": 2}}, "PBEsol against r²SCAN": {"on_each_member's_sign": {"agree": 3, "disagree": 0}, "on_each_pair's_order": {"agree": 2, "disagree": 1}, "mean_difference": -1.5, "mean_absolute_difference_as_percent_of_the_mean_size": 26.9, "mean_absolute_difference_in_changes_between_members_as_percent_of_their_mean_size": 139.4}, "LAK against r²SCAN": {"on_each_member's_sign": {"agree": 2, "disagree": 0, "too_close_to_tell": 1}, "on_each_pair's_order": {"agree": 2, "disagree": 1}, "mean_difference": -3.71, "mean_absolute_difference_as_percent_of_the_mean_size": 66.5, "mean_absolute_difference_in_changes_between_members_as_percent_of_their_mean_size": 561.7}, "HSE06 against r²SCAN": {"on_each_member's_sign": {"agree": 2, "disagree": 1}, "on_each_pair's_order": {"agree": 1, "disagree": 2}, "mean_difference": -3.62, "mean_absolute_difference_as_percent_of_the_mean_size": 66.2, "mean_absolute_difference_in_changes_between_members_as_percent_of_their_mean_size": 711.7}, "r²SCAN with spin–orbit coupling against r²SCAN": {"on_each_member's_sign": {"agree": 3, "disagree": 0}, "on_each_pair's_order": {"agree": 3, "disagree": 0}, "mean_difference": 0.0533, "mean_absolute_difference_as_percent_of_the_mean_size": 5.6, "mean_absolute_difference_in_changes_between_members_as_percent_of_their_mean_size": 85.9}}}, {"quantity": "the mean weak-field Hall coefficient at 295 K, for equal relaxation times, in 1e-10 m³/C", "methods_and_checks": ["Plane-wave PAW DFT, on perfect crystals at zero pressure, some of which may really be disordered, or stable only at another pressure or temperature. The main method is r²SCAN. Every method takes the main one's 0 K lattice. The transport is semiclassical, and the scattering isn't calculated: all states are assumed to have equal times. The mean is a third of the Hall tensor's trace, and is negative for electrons. Our Hall coefficients missed their lab check, which was fixed beforehand for equal paths. In 15 nonmagnetic compounds at room temperature, two of them silicides and none an aluminide, the main method's differed from the measured ones by a median 59%, with one sign wrong, and 5 of 14 elements' signs were wrong too. For equal times the compounds' differed by 57%, with no sign wrong. With the phonons' own scattering they differed by 39%, with no sign wrong, in the 14 that gave a value. Most of the measurements are of films or were read off figures, and three doubtful ones were left out. Other studies of three of our worst misses, which we looked for only afterwards, differ from those used by up to tenfold and lie nearer to ours, so these figures may overstate our errors up to twofold."], "members": [{"member": "Sc3SnB (Pm-3m)", "note": "The mean Hall coefficient's sign depends on the scattering: r²SCAN's for equal paths is the opposite of that for equal times and the phonons' own scattering in r²SCAN, and so may be wrong. In r²SCAN its bands' parts of the mean Hall coefficient for equal paths nearly cancel, so unequal scattering could change even its sign.", "r²SCAN": -20.7, "PBEsol": -19.9, "LAK": -27.3, "HSE06": -33.4, "r²SCAN with spin–orbit coupling": -20.7}, {"member": "Sc3TlB (Pm-3m)", "note": "In HSE06 the program warned of a possible lower state, with a gap or unpaired spins, though true metals can get that warning too. None was searched for.", "r²SCAN": 9.03, "PBEsol": 8.54, "LAK": 8.63, "HSE06": 8.85, "r²SCAN with spin–orbit coupling": 9.79}, {"member": "Sc3PbB (Pm-3m)", "note": "The mean Hall coefficient's sign depends on the scattering: r²SCAN's for equal paths is the opposite of that for equal times, and so may be wrong. In r²SCAN its bands' parts of the mean Hall coefficient for equal paths nearly cancel, so unequal scattering could change even its sign.", "r²SCAN": -24.7, "PBEsol": -24.2, "LAK": -33.8, "HSE06": -43.2, "r²SCAN with spin–orbit coupling": -23.7}], "agreement": {"margin": 0.05, "all methods": {"on_each_member's_sign": {"agree": 3, "disagree": 0}, "on_each_pair's_order": {"agree": 3, "disagree": 0}}, "PBEsol against r²SCAN": {"on_each_member's_sign": {"agree": 3, "disagree": 0}, "on_each_pair's_order": {"agree": 3, "disagree": 0}, "mean_difference": 0.27, "mean_absolute_difference_as_percent_of_the_mean_size": 3.3, "mean_absolute_difference_in_changes_between_members_as_percent_of_their_mean_size": 3.8}, "LAK against r²SCAN": {"on_each_member's_sign": {"agree": 3, "disagree": 0}, "on_each_pair's_order": {"agree": 3, "disagree": 0}, "mean_difference": -5.37, "mean_absolute_difference_as_percent_of_the_mean_size": 29.6, "mean_absolute_difference_in_changes_between_members_as_percent_of_their_mean_size": 25.8}, "HSE06 against r²SCAN": {"on_each_member's_sign": {"agree": 3, "disagree": 0}, "on_each_pair's_order": {"agree": 3, "disagree": 0}, "mean_difference": -10.5, "mean_absolute_difference_as_percent_of_the_mean_size": 57.7, "mean_absolute_difference_in_changes_between_members_as_percent_of_their_mean_size": 54.3}, "r²SCAN with spin–orbit coupling against r²SCAN": {"on_each_member's_sign": {"agree": 3, "disagree": 0}, "on_each_pair's_order": {"agree": 3, "disagree": 0}, "mean_difference": 0.587, "mean_absolute_difference_as_percent_of_the_mean_size": 3.2, "mean_absolute_difference_in_changes_between_members_as_percent_of_their_mean_size": 3.0}}}, {"quantity": "the transverse magnetoresistance at 295 K, in 10 T and for a path of 10 nm, in %", "methods_and_checks": ["Plane-wave PAW DFT, on perfect crystals at zero pressure, some of which may really be disordered, or stable only at another pressure or temperature. The main method is r²SCAN. Every method takes the main one's 0 K lattice. The transport is semiclassical, and the scattering isn't calculated: all states are assumed to have equal paths. It's a mean over three axes at right angles, and has no lab check."], "members": [{"member": "Sc3SnB (Pm-3m)", "r²SCAN": 7.6, "PBEsol": 7.3, "LAK": 8.1, "HSE06": 8.4, "r²SCAN with spin–orbit coupling": 7.6}, {"member": "Sc3TlB (Pm-3m)", "note": "In HSE06 the program warned of a possible lower state, with a gap or unpaired spins, though true metals can get that warning too. None was searched for.", "r²SCAN": 0.37, "PBEsol": 0.61, "LAK": 0.46, "HSE06": 0.36, "r²SCAN with spin–orbit coupling": 0.36}, {"member": "Sc3PbB (Pm-3m)", "r²SCAN": 8.0, "PBEsol": 7.6, "LAK": 8.3, "HSE06": 9.2, "r²SCAN with spin–orbit coupling": 7.6}], "agreement": {"margin": 0.01, "all methods": {"on_each_member's_sign": {"agree": 3, "disagree": 0}, "on_each_pair's_order": {"agree": 2, "disagree": 0, "too_close_to_tell": 1}}, "PBEsol against r²SCAN": {"on_each_member's_sign": {"agree": 3, "disagree": 0}, "on_each_pair's_order": {"agree": 3, "disagree": 0}, "mean_difference": -0.153, "mean_absolute_difference_as_percent_of_the_mean_size": 5.9, "mean_absolute_difference_in_changes_between_members_as_percent_of_their_mean_size": 8.4}, "LAK against r²SCAN": {"on_each_member's_sign": {"agree": 3, "disagree": 0}, "on_each_pair's_order": {"agree": 3, "disagree": 0}, "mean_difference": 0.297, "mean_absolute_difference_as_percent_of_the_mean_size": 5.6, "mean_absolute_difference_in_changes_between_members_as_percent_of_their_mean_size": 5.4}, "HSE06 against r²SCAN": {"on_each_member's_sign": {"agree": 3, "disagree": 0}, "on_each_pair's_order": {"agree": 3, "disagree": 0}, "mean_difference": 0.663, "mean_absolute_difference_as_percent_of_the_mean_size": 12.6, "mean_absolute_difference_in_changes_between_members_as_percent_of_their_mean_size": 15.9}, "r²SCAN with spin–orbit coupling against r²SCAN": {"on_each_member's_sign": {"agree": 3, "disagree": 0}, "on_each_pair's_order": {"agree": 2, "disagree": 0, "too_close_to_tell": 1}, "mean_difference": -0.137, "mean_absolute_difference_as_percent_of_the_mean_size": 2.6, "mean_absolute_difference_in_changes_between_members_as_percent_of_their_mean_size": 5.2}}}]}